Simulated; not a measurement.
{"material": "amorphous SiO₂/largely crystalline HfO₂ with an oxide layer of 75% Y and 25% Lu", "family": "dipole layers between amorphous silica and largely crystalline hafnia", "design": {"dopant": "Y", "codopant": "Lu", "share": 25}, "added_cations_1e14_per_cm2": {"Lu": 1.81, "Y": 5.44}, "method": "Learned potentials made this structure. NEP89 quenched the two films, and PET-MAD relaxed them, and then, with every mass set to 25 u, melted the middle of the stack at 5000 K, held it at 3200 K for 4.5 ps, cooled it to 1400 K in 9 ps and then to 100 K, and relaxed it. r²SCAN at 500 eV (PAW, Γ point, dipole correction) then relaxed it for up to 12 steps, towards 0.12 eV/Å. Atoms tagged 0 stayed where the potentials put them, and those tagged 2 moved as one body. The undoped stacks' and crystalline oxides' values were calculated beforehand in the DFT code, with the same PAW files. A threshold shift is the vacuum step of a blank, which is the same stack with a layer of HfO₂, less this stack's.", "check_against_measurements": "This method missed its check: for six elements, differences between mean shifts were 0.32 V off, where 0.25 was allowed and predicting no change gives 0.44. That supports a large change's direction, and not its size. The other quantities are unchecked. No measured shift was compared for Lu. Measured with Y alone, in other stacks: −0.14 V for 0.1 nm of its oxide, and −0.22 V for 0.7 nm (Zheng et al., IEEE Transactions on Electron Devices, 2022).", "limits": "There is no silicon channel, gate metal or fixed charge, and the layer was put at the interface by hand. The potentials have no explicit long-range electrostatics. PET-MAD's energies favour large dipoles more than r²SCAN's do, so it probably exaggerates differences between layers. The slab's free faces can set its gap. The melt's height is fixed by an assumed volume for each oxide, which the added thickness mostly repeats.", "note": "This is one small glass. Its step scatters from glass to glass by 0.6 to 1.2 V, depending on the layer, so only the mean of many is a prediction. A state's shares are as the DFT code divides it among the atoms, and another division would give other shares.", "zero_of_the_shifts": "The blank only adds HfO₂ to HfO₂, which should shift nothing, yet its vacuum step lies 0.26 ± 0.05 V from that of the stack with no layer, for an unknown cause. So the zero of these shifts is unsure by about that much, and those from the blank were mostly more negative than the measured ones.", "threshold_shift_of_all_cells_V": {"mean": -0.288, "standard_error": 0.077, "cells": 128, "mean_from_the_stack_with_no_layer": -0.024}, "r2SCAN": {"vacuum_step_hafnia_less_silica_eV": -0.411, "slab_gap_eV": 4.158, "highest_filled_state_shares": {"O": 0.94, "Si": 0.0, "Hf": 0.02, "Y": 0.03, "Lu": 0.0}, "lowest_empty_state_shares": {"O": 0.63, "Si": 0.1, "Hf": 0.03, "Y": 0.2, "Lu": 0.04}, "threshold_shift_V": -0.136, "largest_force_left_eV_per_angstrom": 0.091, "dopants": {"Lu": {"effective_coordination_number": 5.15, "oxygen_bond_angstrom": 2.185, "share_of_its_oxygens_on_Si": 0.36, "share_of_its_oxygens_on_Hf": 0.64}, "Y": {"effective_coordination_number": 5.17, "oxygen_bond_angstrom": 2.25, "share_of_its_oxygens_on_Si": 0.29, "share_of_its_oxygens_on_Hf": 0.67}}, "Si_O_Si_bridges": 42, "oxygens_on_one_Si": 12, "O_O_bonds": 0}, "structure_from_the_learned_potentials": {"cell_angstrom": [10.5, 10.5, 29.0], "elements": "O O Si Si O O O O O Si O O O Si Si Si O O Si O Si O O Si O Si O Si O O O O O O O Si Si O Si O Si Si Si O O O Si Si O Si O O O O Si O O Si O O O O O O Si O O O O O Si O Hf O O O O Hf Hf Hf O O O O O Hf O Hf O Hf O O O O Hf Hf O O Hf O O O Hf Hf Hf O O O O Hf O O Hf O O Hf Hf O O O O O O O O Hf O Hf O O O O Hf O O O Hf Hf O Hf O O Hf O O O Y O Y O O O O Lu O O O O Y O Lu Y Y Y", "tags": "01011100010100111110101100111011011000000010000101000001101110110101001122121222111121212111222212121112122211222112112212211112111212212221121211111111111111111111", "positions_angstrom": [[4.548, 9.423, 6.138], [9.85, 3.497, 9.214], [1.286, 8.733, 8.747], [0.712, 2.654, 9.511], [2.013, 3.745, 12.097], [6.272, 3.881, 16.296], [8.358, 1.677, 8.308], [8.595, 7.397, 7.602], [8.01, 4.345, 7.413], [5.535, 6.841, 9.565], [7.079, 8.586, 5.648], [0.818, 1.631, 10.759], [4.397, 6.359, 8.525], [4.321, 5.8, 7.028], [4.001, 6.39, 12.065], [6.702, 5.182, 15.395], [6.45, 8.128, 9.085], [8.38, 5.205, 15.735], [9.253, 6.632, 15.618], [0.946, 1.65, 8.29], [10.342, 7.017, 10.486], [2.76, 8.645, 8.06], [5.911, 1.405, 9.572], [2.871, 4.16, 10.767], [8.089, 6.135, 5.422], [7.242, 4.876, 6.069], [2.143, 0.336, 12.528], [4.333, 1.843, 9.615], [8.903, 9.565, 13.38], [6.336, 0.711, 5.166], [5.079, 7.127, 11.077], [10.168, 3.703, 12.91], [6.229, 2.314, 7.206], [4.508, 5.062, 12.78], [3.014, 5.757, 10.864], [0.662, 1.818, 6.679], [0.393, 9.435, 6.072], [3.767, 2.085, 8.14], [6.037, 2.273, 5.608], [2.039, 2.406, 6.104], [8.977, 3.139, 7.877], [6.831, 1.205, 8.206], [1.911, 0.405, 10.956], [0.237, 0.528, 5.773], [6.647, 10.227, 7.585], [4.456, 2.57, 5.467], [3.451, 2.866, 6.723], [9.932, 8.319, 13.326], [1.895, 8.942, 5.63], [0.724, 4.808, 12.408], [9.952, 2.892, 6.594], [6.951, 3.549, 5.096], [3.434, 4.455, 7.005], [9.718, 8.455, 5.479], [8.378, 7.651, 6.014], [4.253, 3.206, 10.623], [1.939, 3.724, 9.528], [3.227, 8.516, 6.486], [1.42, 9.582, 10.124], [0.231, 5.54, 11.047], [6.883, 4.556, 13.891], [3.613, 6.975, 6.158], [7.33, 1.811, 13.654], [6.815, 5.811, 9.332], [6.135, 9.835, 6.088], [8.779, 7.192, 10.189], [0.512, 7.299, 8.924], [1.307, 5.721, 13.564], [0.296, 9.447, 7.685], [5.799, 5.492, 6.462], [7.765, 7.132, 8.965], [3.398, 0.754, 10.318], [1.503, 0.14, 22.374], [5.338, 8.894, 21.895], [6.563, 7.368, 20.245], [0.135, 0.143, 23.847], [0.931, 0.089, 20.248], [9.34, 1.889, 23.474], [1.503, 7.14, 22.373], [9.34, 8.888, 23.477], [3.775, 8.974, 17.938], [6.302, 1.79, 18.102], [1.497, 1.594, 17.99], [6.364, 8.932, 18.017], [5.383, 7.143, 23.853], [2.37, 10.499, 17.041], [8.195, 0.139, 23.902], [2.567, 7.317, 18.257], [2.615, 1.89, 22.09], [0.332, 5.373, 19.778], [1.183, 8.837, 18.034], [3.993, 0.265, 19.817], [0.136, 7.142, 23.847], [8.195, 3.64, 23.901], [4.088, 8.888, 23.478], [6.752, 7.14, 22.379], [6.624, 3.538, 20.237], [0.088, 5.395, 21.89], [7.631, 0.232, 18.261], [7.863, 1.89, 22.091], [5.741, 9.668, 14.563], [9.118, 7.054, 14.047], [2.138, 7.218, 14.697], [1.503, 3.64, 22.373], [0.091, 8.79, 19.75], [8.194, 7.139, 23.904], [5.384, 0.142, 23.851], [7.864, 5.391, 22.09], [9.47, 6.865, 19.529], [5.164, 1.856, 19.8], [7.866, 8.889, 22.091], [5.384, 3.642, 23.853], [4.087, 5.389, 23.479], [1.382, 7.187, 20.218], [8.971, 1.651, 18.891], [4.088, 1.888, 23.48], [5.031, 9.036, 19.687], [4.035, 7.144, 19.598], [0.089, 8.894, 21.89], [5.337, 5.394, 21.896], [1.786, 0.723, 15.279], [0.135, 3.641, 23.845], [2.943, 3.64, 23.901], [6.55, 0.123, 20.165], [1.176, 3.578, 20.313], [0.351, 1.88, 19.556], [4.276, 3.431, 18.869], [6.752, 0.139, 22.379], [4.11, 0.765, 16.568], [6.988, 5.608, 18.315], [3.075, 8.963, 15.422], [2.943, 0.139, 23.902], [7.517, 0.001, 14.452], [0.088, 1.894, 21.888], [2.616, 8.89, 22.087], [2.44, 3.724, 15.916], [9.339, 5.39, 23.475], [6.752, 3.64, 22.379], [5.337, 1.895, 21.895], [0.789, 4.356, 16.768], [0.701, 8.511, 14.296], [2.942, 7.139, 23.9], [7.791, 7.415, 18.574], [2.615, 5.39, 22.089], [10.316, 3.092, 15.571], [3.402, 7.46, 13.112], [4.329, 2.862, 16.684], [4.032, 2.242, 14.069], [3.646, 0.018, 14.095], [0.295, 6.171, 15.979], [8.832, 9.298, 19.047], [5.974, 6.559, 15.602], [1.713, 5.425, 18.333], [8.673, 3.385, 14.269], [8.006, 0.331, 16.293], [9.923, 4.149, 18.378], [8.622, 7.614, 16.694], [3.14, 6.701, 16.437], [5.286, 5.348, 19.693], [10.487, 7.968, 11.816], [5.008, 8.342, 16.205], [7.722, 3.559, 18.237], [1.645, 2.521, 14.205], [5.471, 3.22, 12.884]]}, "structure_after_r2SCAN": {"cell_angstrom": [10.5, 10.5, 29.0], "elements": "O O Si Si O O O O O Si O O O Si Si Si O O Si O Si O O Si O Si O Si O O O O O O O Si Si O Si O Si Si Si O O O Si Si O Si O O O O Si O O Si O O O O O O Si O O O O O Si O Hf O O O O Hf Hf Hf O O O O O Hf O Hf O Hf O O O O Hf Hf O O Hf O O O Hf Hf Hf O O O O Hf O O Hf O O Hf Hf O O O O O O O O Hf O Hf O O O O Hf O O O Hf Hf O Hf O O Hf O O O Y O Y O O O O Lu O O O O Y O Lu Y Y Y", "tags": "01011100010100111110101100111011011000000010000101000001101110110101001122121222111121212111222212121112122211222112112212211112111212212221121211111111111111111111", "positions_angstrom": [[4.548, 9.423, 6.138], [9.854, 3.491, 9.206], [1.286, 8.733, 8.747], [0.718, 2.657, 9.509], [2.039, 3.643, 12.041], [6.359, 3.6, 16.095], [8.358, 1.677, 8.308], [8.595, 7.397, 7.602], [8.01, 4.345, 7.413], [5.56, 6.792, 9.56], [7.079, 8.586, 5.648], [0.803, 1.614, 10.743], [4.397, 6.359, 8.525], [4.321, 5.8, 7.028], [4.061, 6.268, 12.066], [6.789, 4.937, 15.253], [6.472, 8.094, 9.112], [8.469, 4.931, 15.585], [9.351, 6.354, 15.479], [0.946, 1.65, 8.29], [10.374, 6.934, 10.459], [2.76, 8.645, 8.06], [5.908, 1.37, 9.565], [2.905, 4.118, 10.749], [8.089, 6.135, 5.422], [7.242, 4.876, 6.069], [2.116, 0.298, 12.51], [4.334, 1.814, 9.602], [8.932, 9.346, 13.289], [6.336, 0.711, 5.166], [5.153, 7.006, 11.092], [10.158, 3.576, 12.759], [6.229, 2.314, 7.206], [4.528, 4.902, 12.734], [3.048, 5.71, 10.85], [0.662, 1.818, 6.679], [0.393, 9.435, 6.072], [3.767, 2.085, 8.14], [6.037, 2.273, 5.608], [2.039, 2.406, 6.104], [8.977, 3.139, 7.877], [6.831, 1.205, 8.206], [1.899, 0.397, 10.943], [0.237, 0.528, 5.773], [6.647, 10.227, 7.585], [4.456, 2.57, 5.467], [3.451, 2.866, 6.723], [9.992, 8.128, 13.285], [1.895, 8.942, 5.63], [0.726, 4.69, 12.331], [9.952, 2.892, 6.594], [6.951, 3.549, 5.096], [3.434, 4.455, 7.005], [9.718, 8.455, 5.479], [8.378, 7.651, 6.014], [4.286, 3.178, 10.575], [1.965, 3.696, 9.504], [3.227, 8.516, 6.486], [1.414, 9.583, 10.111], [0.26, 5.442, 10.965], [6.961, 4.36, 13.726], [3.613, 6.975, 6.158], [7.317, 1.582, 13.486], [6.832, 5.771, 9.28], [6.135, 9.835, 6.088], [8.802, 7.117, 10.186], [0.512, 7.299, 8.924], [1.338, 5.611, 13.453], [0.296, 9.447, 7.685], [5.799, 5.492, 6.462], [7.784, 7.1, 8.971], [3.393, 0.742, 10.316], [1.601, -0.152, 22.208], [5.435, 8.602, 21.729], [6.662, 7.081, 20.081], [0.232, -0.148, 23.681], [1.018, -0.195, 20.072], [9.438, 1.598, 23.308], [1.6, 6.848, 22.207], [9.438, 8.596, 23.311], [3.856, 8.705, 17.839], [6.398, 1.501, 17.923], [1.573, 1.374, 17.848], [6.454, 8.641, 17.852], [5.481, 6.851, 23.687], [2.448, 10.228, 16.946], [8.292, -0.152, 23.736], [2.66, 7.041, 18.15], [2.712, 1.598, 21.924], [0.42, 5.086, 19.617], [1.27, 8.549, 17.886], [4.098, -0.01, 19.676], [0.233, 6.851, 23.682], [8.292, 3.349, 23.735], [4.185, 8.597, 23.312], [6.849, 6.848, 22.213], [6.724, 3.241, 20.068], [0.185, 5.104, 21.724], [7.728, -0.056, 18.094], [7.96, 1.598, 21.925], [5.772, 9.409, 14.439], [9.204, 6.807, 13.917], [2.169, 7.022, 14.671], [1.6, 3.348, 22.207], [0.172, 8.506, 19.594], [8.292, 6.847, 23.738], [5.481, -0.15, 23.686], [7.961, 5.099, 21.924], [9.557, 6.579, 19.384], [5.274, 1.573, 19.632], [7.963, 8.598, 21.925], [5.481, 3.35, 23.687], [4.184, 5.098, 23.313], [1.477, 6.901, 20.052], [9.06, 1.356, 18.716], [4.185, 1.597, 23.314], [5.135, 8.754, 19.545], [4.141, 6.85, 19.461], [0.186, 8.603, 21.724], [5.434, 5.103, 21.73], [1.87, 0.501, 15.203], [0.232, 3.35, 23.68], [3.04, 3.349, 23.735], [6.653, -0.163, 19.99], [1.28, 3.297, 20.149], [0.428, 1.606, 19.416], [4.391, 3.149, 18.687], [6.85, -0.153, 22.214], [4.194, 0.482, 16.438], [7.078, 5.31, 18.148], [3.103, 8.749, 15.376], [3.04, -0.152, 23.736], [7.519, -0.221, 14.3], [0.185, 1.603, 21.722], [2.714, 8.599, 21.921], [2.504, 3.456, 15.757], [9.437, 5.098, 23.309], [6.849, 3.349, 22.213], [5.434, 1.604, 21.729], [0.864, 4.035, 16.637], [0.724, 8.329, 14.293], [3.039, 6.848, 23.734], [7.884, 7.12, 18.422], [2.712, 5.099, 21.923], [10.375, 2.814, 15.394], [3.465, 7.336, 13.108], [4.404, 2.583, 16.5], [4.104, 2.003, 13.967], [3.691, -0.223, 14.026], [0.382, 5.876, 15.856], [8.924, 9.004, 18.869], [6.074, 6.312, 15.486], [1.783, 5.151, 18.158], [8.71, 3.121, 14.127], [8.066, 0.089, 16.113], [9.996, 3.846, 18.244], [8.727, 7.334, 16.554], [3.264, 6.453, 16.318], [5.38, 5.046, 19.528], [10.584, 7.87, 11.772], [5.08, 8.081, 16.084], [7.799, 3.259, 18.055], [1.693, 2.24, 14.052], [5.504, 3.034, 12.795]]}, "run_times": ["melt and quench of 2 cells with the learned potential PET-MAD, 64 runs (164 atoms): 2,551 to 5,134 s each on 4 vCPUs (AMD EPYC, Intel Xeon).", "r²SCAN relaxation, 128 runs (164 atoms): 140 to 786 s each on 16 vCPUs (AMD EPYC, Intel Xeon).", "HSE06 single point, 4 runs (164 atoms): 558 to 772 s each on 16 vCPUs (AMD EPYC)."]}